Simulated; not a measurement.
{"formula": "Cs3Bi2Cl9", "space_group": "P-3m1", "property": "electric field gradients and quadrupole couplings", "method": {"name": "r²SCAN+rVV10", "program": "dft", "known_error": "In our tests on 74 crystals, 83 quadrupole couplings of various elements lay typically 10% from the measured ones, and within 25% four times in five, though small ones can be far off."}, "notes": ["The gradients are for atoms at rest. Vzz is the tensor's principal value of largest size. A coupling is the size of eQVzz/h, for the isotope's tabulated quadrupole moment Q (Stone, IAEA, INDC(NDS)-0833, 2021, and for Bi arXiv:2503.19488). A site's number counts its element's sites in the structure's order. The gradients are calculated with harder PAW data than usual, which can change the gradients at elements other than Bi by about a tenth.", "Spin–orbit coupling is left out, which can move the gradients at and beside Bi. In our tests it moved some heavy elements' by next to nothing, and Bi's in Bi₂Se₃ by over half.", "The remaining notes are on the crystal's structure and ground state.", "Without spin–orbit coupling, the gap in r²SCAN+rVV10 of a compound of Pb, Bi or Po can be far wider than the real one, as it is in PbTe and Bi₂Te₃.", "With spin–orbit coupling a gap in r²SCAN+rVV10 is usually too narrow, so it needn't be nearer the real one than the gap without."], "structure": {"cell": {"a": 7.546, "c": 9.373}, "sites": [["Cs", "1a", 0, 0, 0], ["Cs", "2d", "1/3", "2/3", 0.339], ["Bi", "2d", "1/3", "2/3", 0.8084], ["Cl", "3e", 0.5, 0, 0], ["Cl", "6i", 0.1663, 0.8337, 0.661]], "relaxed_in": "r²SCAN+rVV10", "starting_structure": "a calculated one from the Materials Project"}, "values": {"sites": {"Cs1": {"Vzz_1e21_V_per_m2": -0.79, "asymmetry": 0.0, "isotope": "133Cs", "quadrupole_coupling_size_MHz": 0.066, "highest_NQR_line_MHz": 0.014}, "Cs2": {"Vzz_1e21_V_per_m2": 1.13, "asymmetry": 0.0, "isotope": "133Cs", "quadrupole_coupling_size_MHz": 0.094, "highest_NQR_line_MHz": 0.02}, "Bi": {"Vzz_1e21_V_per_m2": -4.12, "asymmetry": 0.0, "Vzz_axis": "along c", "isotope": "209Bi", "quadrupole_coupling_size_MHz": 42.1, "highest_NQR_line_MHz": 7.01}, "Cl1": {"Vzz_1e21_V_per_m2": 9.82, "asymmetry": 0.04, "isotope": "35Cl", "quadrupole_coupling_size_MHz": 19.4, "highest_NQR_line_MHz": 9.71}, "Cl2": {"Vzz_1e21_V_per_m2": 11.2, "asymmetry": 0.0, "isotope": "35Cl", "quadrupole_coupling_size_MHz": 22.1, "highest_NQR_line_MHz": 11.0}}}, "ground_state": {"method": "r²SCAN+rVV10", "program": "dft", "energy_above_hull_meV_per_atom": 0, "magnetic_order": "none"}, "notes_on_the_results": {"notes": ["By Löwdin's projections, Bi's p orbital along the axis of Vzz holds 0.64 electrons, and the two across it 0.62 each on average. These counts move charge from anions to cations, so they compare only between sites with like neighbours, and to about 0.03 electron. In our tests an imbalance of under 0.2 electron followed the gradient poorly.", "The remaining notes are on the crystal's structure and ground state.", "The crystal's relaxation began in space group P321 with 14 atoms in the primitive cell, and ended within 0.03 Å of the higher symmetry of space group P-3m1."]}, "run_times": {"this_property": ["r²SCAN+rVV10 single point with electric field gradients (14 atoms, 100 k-points, 800 eV cutoff): 74 s on 4 vCPUs (AMD EPYC).", "r²SCAN+rVV10 single point (14 atoms, 100 k-points): 32 s on 4 vCPUs (AMD EPYC).", "Together these used 7.1 vCPU-minutes."]}}